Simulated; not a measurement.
{"formula": "Cs2VW3O12", "space_group": "R-3m", "property": "band gap", "method": {"name": "HSE06, without phonons or spin–orbit coupling, but for the values that name the coupling", "program": "dft", "known_error": "In our tests on seven magnetic oxides of Ti or V, HSE06's gap was 0.9 to 2.2 eV wider than the measured one."}, "notes": ["The least direct gap is taken within one spin.", "HSE06 can hold up moments and open a false gap in a compound that is really a metal, as many with one d electron or a mixed valence are.", "That is with the moments along c, and is only an estimate, since a magnet's band edges may be other states in the two methods.", "Coordinates of k are in the reciprocal axes of the conventional cell.", "The remaining notes are on the crystal's structure and ground state.", "r²SCAN+U can choose the wrong magnetic order, or give one to a crystal that really has none.", "A U can give moments to a compound with one d electron that really has none, as it does the metal SrVO₃, and VO₂, whose ions really pair."], "caution": "The crystal's structure or ground state is in some doubt; see the notes after the results.", "structure": {"cell": {"a": 7.274, "c": 17.556}, "sites": [["Cs", "6c", 0, 0, 0.3705], ["V", "3a", 0, 0, 0], ["W", "9d", 0.5, 0, 0.5], ["O", "18h", 0.122, 0.878, 0.9349], ["O", "18h", 0.1234, 0.8766, 0.1894]], "relaxed_in": "r²SCAN+U (U = 1 eV on V and 3 eV on W)", "starting_structure": "a calculated one from the Alexandria database"}, "values": {"band_gap_eV": 2.2, "gap_type": "indirect", "valence_top_at": "zone-boundary point k = (0, 0, 1.5)", "conduction_bottom_at": "Γ", "least_direct_gap_eV": 2.4, "least_direct_gap_at": "Γ", "band_gap_with_spin_orbit_eV": 2.18, "sizes_of_the_largest_moments_within_atomic_spheres_μB": {"V": 0.78}}, "ground_state": {"method": "r²SCAN+U", "program": "dft", "energy_above_hull_meV_per_atom": 9, "band_gap_eV": 0.88, "band_gap_with_spin_orbit_eV": 0.86, "magnetic_order": "ferromagnetic", "kind_of_order_is_decided_in_this_method": false}, "notes_on_the_results": {"notes": ["Both edges belong to the majority spin.", "The gap with spin–orbit coupling is HSE06's, less the 0.02 eV that the coupling takes from the gap in r²SCAN+U on this structure.", "The remaining notes are on the crystal's structure and ground state.", "The magnetic order is undecided, since the lowest states are too close to rank with confidence. The spins lie 7.2 Å or more apart and hardly couple, so they would be paramagnetic at all but the lowest temperatures.", "The gap depends on the order: in r²SCAN+U and on the same k-points, another state, with opposed spins and no net moment, has a gap that is 0.12 eV wider."]}, "run_times": {"this_property": ["HSE06 single point with band energies (18 atoms, 3×3×3 k-mesh, bands at 9 k-points, spin-polarised): 96 s on 16 vCPUs (Intel Xeon)."]}}